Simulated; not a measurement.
{"formula": "SnW2O8", "space_group": "P2/c", "property": "Seebeck coefficient against doping and temperature", "of": {"carriers": "holes"}, "method": {"name": "Boltzmann equation at a constant relaxation time, on HSE06's bands with spin–orbit coupling, as our own script fitted them to its levels and r²SCAN's", "program": "The DFT code and BoltzTraP2 26.3.1", "known_error": "In our only tests with gaps over 1 eV in r²SCAN, on three oxides and TiCoSb, whose gaps reach 2.2 eV, it fell short of all 14 measured coefficients, typically by a third. Our checks add no k-points between the lines that a note describes, so a value can occasionally be off by several times what they show, above all where many bands cross near an edge, as in a supercell."}, "notes": ["Each mass is that of one parabolic band with as many holes and the same conductivity or Seebeck coefficient.", "The values without an axis are for grains of all orientations side by side. In so low a symmetry the axes are the conductivity's principal ones, which are found anew at each doping and temperature.", "While one sign of carrier conducts, the coefficient depends on how the relaxation time changes with energy, and not on its length. The second set of values has scattering in proportion to the density of states, which in doped crystals missed measurements by more, nearly always falling short, and sometimes had the wrong sign.", "Doping only moves the Fermi level in the static crystal's bands, which is crude at 10²¹ per cm³. Phonon drag and polarons are left out, and whether the crystal can be so doped or so heated isn't calculated.", "The remaining notes are on the crystal's structure and ground state.", "In a wide-gap oxide of Ti, V, Nb, Ta, Mo or W, the gap in r²SCAN is typically 0 to 15% below the measured edge of absorption, by our tests."], "caution": "Some of these results are doubtful; see the notes after them.", "structure": {"cell": {"a": 4.945, "b": 5.819, "c": 10.592, "beta": 117.32}, "sites": [["Sn", "2e", 0, 0.1704, 0.25], ["W", "4g", 0.2228, 0.3216, 0.9844], ["O", "4g", 0.1675, 0.3926, 0.6118], ["O", "4g", 0.2199, 0.157, 0.129], ["O", "4g", 0.2574, 0.0999, 0.8769], ["O", "4g", 0.3194, 0.3963, 0.3948]], "relaxed_in": "r²SCAN", "starting_structure": "a calculated one from the Alexandria database"}, "values": {"net_doping_per_cm3": [1e+18, 1e+19, 1e+20, 1e+21], "seebeck_coefficient_microvolt_per_K": {"300 K": [789, 590, 392, 197], "600 K": [842, 644, 445, 246], "900 K": [873, 674, 476, 277]}, "seebeck_coefficient_with_scattering_by_density_of_states_microvolt_per_K": {"300 K": [751, 552, 355, 165], "600 K": [818, 620, 421, 224], "900 K": [858, 660, 461, 264]}, "seebeck_coefficient_by_axis_microvolt_per_K": {"best conducting": {"300 K": [782, 584, 386, 189], "600 K": [835, 636, 438, 239], "900 K": [870, 671, 473, 275]}, "second": {"300 K": [806, 607, 409, 210], "600 K": [846, 648, 449, 249], "900 K": [872, 674, 475, 276]}, "third": {"300 K": [777, 579, 382, 193], "600 K": [850, 652, 454, 257], "900 K": [880, 681, 483, 284]}}, "conductivity_over_relaxation_time_1e18_per_ohm_m_s": {"300 K": [0.0041, 0.041, 0.41, 4.1], "600 K": [0.0034, 0.034, 0.34, 3.3], "900 K": [0.0028, 0.028, 0.28, 2.7]}, "conductivity_over_relaxation_time_by_axis_1e18_per_ohm_m_s": {"best conducting": {"300 K": [0.0059, 0.059, 0.59, 5.8], "600 K": [0.0046, 0.046, 0.46, 4.4], "900 K": [0.0037, 0.037, 0.37, 3.6]}, "second": {"300 K": [0.0039, 0.039, 0.39, 4.1], "600 K": [0.0036, 0.036, 0.36, 3.5], "900 K": [0.0029, 0.029, 0.29, 2.9]}, "third": {"300 K": [0.0026, 0.026, 0.25, 2.4], "600 K": [0.0021, 0.021, 0.21, 2.1], "900 K": [0.0018, 0.018, 0.18, 1.8]}}, "fermi_level_below_the_valence_band_top_eV": {"300 K": [-0.17, -0.11, -0.05, 0.02], "600 K": [-0.4, -0.28, -0.16, -0.04], "900 K": [-0.64, -0.47, -0.29, -0.1]}, "conductivity_mass_in_electron_masses": {"300 K": [6.9, 6.9, 6.9, 6.8], "600 K": [8.2, 8.2, 8.2, 8.4], "900 K": [10, 10, 10, 10]}, "seebeck_mass_in_electron_masses": {"300 K": [9.8, 9.8, 9.8, 9.3], "600 K": [7.4, 7.4, 7.4, 7.1], "900 K": [6.3, 6.3, 6.3, 6.1]}, "highest_power_factor_over_relaxation_time_1e10_W_per_m_K2_s": {"300 K": 16, "600 K": 20, "900 K": 21}, "doping_at_that_power_factor_per_cm3": {"300 K": 1e+21, "600 K": 1e+21, "900 K": 1e+21}, "seebeck_coefficient_at_that_power_factor_microvolt_per_K": {"300 K": 197, "600 K": 246, "900 K": 277}, "gap_of_these_bands_eV": 4.29}, "ground_state": {"method": "r²SCAN", "program": "dft", "energy_above_hull_meV_per_atom": 67, "magnetic_order": "none"}, "notes_on_the_results": {"notes": ["The holes are so heavy that they may hop rather than move in bands, which the calculation assumes.", "The bands are r²SCAN's, corrected by a fit to HSE06's own levels at 38 k-points. Near the edges the fit misses a point that is left out of it by about 6 meV, on average.", "The bands have a gap of 4.29 eV, against a gap of 3.31 eV in r²SCAN with spin–orbit coupling.", "Within 0.3 eV of their top, the valence bands have maxima at Γ (one valley), at the zone-boundary point k = (0, 0, 0.5) (one valley, 0.05 eV lower), at the zone-boundary point k = (0.5, 0.5, 0) (one valley, 0.05 eV lower) and at Γ (one valley, 0.29 eV lower). Here k is in the reciprocal axes of the conventional cell. Valleys with a barrier of under 15 meV between them count as one. Where two bands cross, the interpolation can make the crossing look like a valley.", "The sums count the calculated bands' states within 1.2 eV of the band edges, with BoltzTraP2's limit on the Fermi function's argument (fd._FD_XMAX) set to 60. For the second set, our script finds the mean squared velocity at each energy in bins of 0.005 meV, on up to eight randomly shifted k-meshes.", "BoltzTraP2 interpolated the bands from 502 k-points that symmetry leaves distinct, and misses further points near the edges by about 1 meV. The crystal's lattice planes lie up to 9.4 Å apart, so each k-point near a band edge was put on a line of 12 across the zone, at right angles to those planes. As a check, the sums were repeated with lines of half as many, and with a Fourier series that is smoother from one line to the next, each time with other random shifts. That changes the given tables of Seebeck coefficients and conductivities by 2% or less, with a coefficient's size taken as at least 86 μV/K and at most 500.", "The highest power factor is sought among the dopings of 10¹⁷ to 10²¹ per cm³ that give the coefficient the carriers' own sign, and leave the Fermi level within 0.5 eV of the gap. At 300, 600 and 900 K it is still rising at one of those limits."]}, "run_times": {"this_property": ["r²SCAN+SOC single point with band energies, 6 runs (22 atoms, 36 k-points): from 15 s (bands at 8 k-points) to 49 s (bands at 79 k-points) on 16 vCPUs (AMD EPYC), summing to 3.0 min.", "Gaussian-process model of a hybrid's correction to the bands, 3 runs: 1 to 2 s each on 4 vCPUs (AMD EPYC), summing to 5 s.", "HSE06+SOC single point with band energies, 4 runs (22 atoms, 18 k-points, light settings): from 61 s to 81 s (both of those: bands at 6 k-points) on 32 vCPUs (AMD EPYC), summing to 4.6 min.", "r²SCAN+SOC single point with band energies, 4 runs (22 atoms, 36 k-points): from 53 s (bands at 82 k-points) to 1.9 min (bands at 81 k-points) on 16 vCPUs (Intel Xeon), summing to 5.8 min.", "BoltzTraP2, band interpolation and Boltzmann transport, 3 runs (22 atoms, 18 bands): from 21 s to 23 s (both of those: 502 irreducible k-points) on 4 vCPUs (Intel Xeon), summing to 66 s.", "BoltzTraP2, band interpolation and search for valleys (22 atoms, 18 bands, 183 irreducible k-points): 3 s on 4 vCPUs (Intel Xeon).", "Together these used 4.9 vCPU-hours."]}}